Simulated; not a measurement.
{"formula": "Nb2VFe5B2", "space_group": "P4/mbm", "property": "a calculation that gave no result", "of": {"calculation": "magnetocrystalline anisotropy", "settings": {"functional": "r2SCAN", "self-consistent": false}}, "method": {"name": "magnetocrystalline anisotropy, for the crystal as relaxed in r²SCAN", "program": "dft"}, "notes": ["The remaining notes are on the crystal's structure and ground state.", "r²SCAN puts the magnetic metals Cr, Fe and Co too low in energy beside many of their compounds, so one that has been made can seem unstable, most of all where that element is among its competing phases.", "r²SCAN can give a metal moments that are too large, or that the real one lacks, and can choose the wrong order."], "caution": "The crystal's structure or ground state is in some doubt; see the notes after the results.", "structure": {"cell": {"a": 8.6, "c": 2.981}, "sites": [["Nb", "4g", 0.176, 0.676, 0], ["V", "2a", 0, 0, 0], ["Fe", "2c", 0, 0.5, 0.5], ["Fe", "8j", 0.0678, 0.2168, 0.5], ["B", "4g", 0.3802, 0.8802, 0]], "relaxed_in": "r²SCAN", "starting_structure": "a calculated one from the Alexandria database"}, "ground_state": {"method": "r²SCAN", "program": "dft", "energy_above_hull_meV_per_atom": 170, "magnetic_order": "ferrimagnetic", "kind_of_order_is_decided_in_this_method": false}, "notes_on_the_results": {"notes": ["The anisotropy is not settled, since the spins' response to spin–orbit coupling comes out unstable. An unstable response may be the method's fault, or the calculated collinear order may be no minimum.", "The remaining notes are on the crystal's structure and ground state.", "The magnetic order is undecided, since the lowest states are too close to rank with confidence."]}, "run_times": {"this_calculation": ["r²SCAN single point with force-theorem magnetic anisotropy, stopped by an error, 3 runs (20 atoms, 162 k-points, spin-polarised): 45 s to 2.0 min each on 16 vCPUs (AMD EPYC), summing to 3.6 min."]}}